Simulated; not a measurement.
{"formula": "SrCo2Ga", "space_group": "R-3m", "property": "relaxed structure and formation energy", "method": {"name": "r²SCAN", "program": "dft", "known_error": "On magnetic metals in our tests, it missed measured formation enthalpies by 0.08 eV per atom and volumes by 2% on average. Its competing phases and elements may have used any of our builds. Put on one zero, their energies agreed within 0.13 meV per atom in nine of ten, but about one magnetic run in fifty ended in another state."}, "notes": ["A learned potential took the relaxation's first steps, and DFT finished it. No distortion of lower symmetry was looked for, except any that an order of spins or orbitals brings, so the crystal may be unstable against one.", "The hull is built from a list of measured and predicted phases of these elements, in the same method. Most of those were relaxed by a learned potential and then loosely by DFT, which in a few left the potential's cell as it was.", "In our tests the cohesive energies of 22 transition metals missed by 0.4 eV per atom on average, and a compound carries its elements' errors in proportion.", "The states at the Fermi level are averaged over about 0.1 eV.", "Our list of phases has no other structure of this formula, so none was compared.", "r²SCAN puts the magnetic metals Cr, Fe and Co too low in energy beside many of their compounds, so one that has been made can seem unstable, most of all where that element is among its competing phases. In our tests, the formation energies of CoSb, Co₂P, Zr₂Co, HfCo₂, FeGe, FeSi and Cr₃Si lay about 0.1 to 0.2 eV per atom above measured ones, but those of Pt's alloys with Cr or Fe (CrPt₃, FePt, FePt₃ and Fe₃Pt) lay about as far below.", "r²SCAN can give a metal moments that are too large, or that the real one lacks, and can choose the wrong order."], "structure": {"cell": {"a": 4.164, "c": 16.25}, "sites": [["Sr", "3a", 0, 0, 0], ["Co", "6c", 0, 0, 0.1785], ["Ga", "3b", 0, 0, 0.5]], "relaxed_in": "r²SCAN", "before_relaxation": {"source": "a calculated one from the Alexandria database", "space_group": "R-3m", "cell": {"a": 4.194, "c": 16.175}, "sites": [["Sr", "3a", 0, 0, 0], ["Co", "6c", 0, 0, 0.179], ["Ga", "3b", 0, 0, 0.5]]}}, "values": {"formation_energy_eV_per_atom": -0.139, "energy_above_hull_meV_per_atom": 112, "cohesive_energy_eV_per_atom": 3.66, "band_gap_eV": 0.0, "states_at_fermi_level_per_eV_per_atom": 0.37, "unenhanced_sommerfeld_coefficient_mJ_per_K2_per_mol_of_atoms": 0.87, "density_g_per_cm3": 5.62, "volume_Å3_per_atom": 20.33, "magnetic_order": "antiferromagnetic", "kind_of_order_is_decided_in_this_method": true, "net_moment_μB_per_formula_unit": 0.0, "dimensions_of_bonding": 3, "is_polar": false, "nearest_neighbours_Å": {"Co–Ga": 2.41, "Sr–Co": 2.9}, "neighbours": {"Sr": "8 Co (2 at 2.90 and 6 at 3.48 Å, the nearest two 180° apart) and 6 Ga at 3.62 Å", "Co": "3 Ga at 2.41 Å, 3 Co at 2.43 Å and 4 Sr (1 at 2.90 and 3 at 3.48 Å)", "Ga": "6 Co at 2.41 Å and 6 Sr at 3.62 Å"}, "lowest_mixture_of_other_formulas": [{"formula": "Co", "share_of_atoms": 0.5}, {"formula": "Sr8Ga7", "space_group": "P2_13", "share_of_atoms": 0.417, "formation_energy_eV_per_atom": -0.481, "structure_is_from": "the Materials Project"}, {"formula": "SrGa2", "space_group": "P6/mmm", "share_of_atoms": 0.083, "formation_energy_eV_per_atom": -0.602, "structure_is_from": "the Materials Project"}], "energy_above_that_mixture_meV_per_atom": 112}, "notes_on_the_results": {"notes": ["The formation energy is relative to fcc Sr (ferromagnetic in r²SCAN, unlike the real metal; the moments lower that metal by about 8 meV per Sr atom), ferromagnetic fcc Co (lower in r²SCAN than its usual form) and α-Ga."]}, "run_times": {"relaxation_and_ground_state": ["The learned potential PET-OMat, first guess at the structure, which DFT may not use (4 atoms): 10 s on 4 vCPUs (AMD EPYC).", "r²SCAN single point, 8 runs: from 6 s (4 atoms, 128 k-points, spin-polarised) to 17 s (8 atoms, 392 k-points, spin-polarised, light settings) on 4 vCPUs (AMD EPYC), summing to 85 s.", "r²SCAN single point, 7 runs (spin-polarised): from 8 s (8 atoms, 350 k-points, light settings) to 24 s (16 atoms, 216 k-points, light settings) on 16 vCPUs (AMD EPYC), summing to 90 s.", "r²SCAN relaxation (4 atoms, 500 k-points, spin-polarised, 5 steps): 14 s on 4 vCPUs (AMD EPYC).", "r²SCAN relaxation, 5 runs (spin-polarised): from 16 s (4 atoms, 2,704 k-points, 5 steps) to 27 s (8 atoms, 1,352 k-points, 5 steps) on 16 vCPUs, summing to 1.7 min.", "r²SCAN single point (4 atoms, 675 k-points, spin-polarised, light settings): 23 s on 4 vCPUs (AMD EPYC).", "r²SCAN single point with band energies (8 atoms, 1,352 k-points, bands at 140 k-points, spin-polarised): 23 s on 16 vCPUs (AMD EPYC).", "Together these used 67 vCPU-minutes."]}}